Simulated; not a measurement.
{"property": "capture of carriers at a defect's level", "host": "bixbyite In₂O₃", "formula": "In2O3", "space_group": "Ia-3", "defect": "Ga on a site of In next to an interstitial F", "symbol": "Ga_In–F_i", "level": "(+2/+1)", "lies_on": "site 1 of In's 2 kinds (6 O at a mean 2.18 Å in the crystal)", "method": "Every value is calculated by DFT, and not measured, in our plane-wave PAW DFT code. Each is under its method's name: the screened hybrid HSE06; DD-r²SCAN, which is r²SCAN with a share of 1/ε∞ = 0.232 of unscreened exact exchange; the middle-range hybrid HISS; or plain r²SCAN, whose gap is too narrow. The cell has 160 sites, on r²SCAN's lattice, with one mean-value k-point and smooth cutoffs centred on 510 eV (HSE06 and HISS) and 570 eV (DD-r²SCAN and r²SCAN). Each charge's start came from a search of many sites, shapes and spins in r²SCAN and HSE06, on an earlier build. HSE06 relaxed those starts. To find two states that a downhill path joins, one charge's structure is then given the other charge and relaxed. Each method relaxed both states at those spins, and followed each along the line through the minima, with closed shells kept unpolarised. Lower electronic states were searched for at both minima's structures, and not at the other points. The points take a looser SCF tolerance than the default, which moved a test's energy by under 0.2 meV. Where the carrier leaves its orbital on the defect, the difference of the two curves is extended as a straight line. Levels have Kumagai and Oba's correction (Phys. Rev. B 89, 195205), and count from that method's own band edges. The ions beyond the cell are added, as a second vibration that a point charge displaces, to the relaxation energies, Huang–Rhys factors, light, barriers and cross-sections. Cross-sections follow Alkauskas, Yan and Van de Walle (Phys. Rev. B 90, 075202), on each method's anharmonic curves. All take HSE06's electron–phonon coupling with the bands within 26 meV of the edge, uncorrected for the cell's charge, and a point charge's Sommerfeld factor at HSE06's harmonic mean mass. That analysis is by our own code. There is no spin–orbit coupling, dispersion term, vibrational entropy or narrowing of the gap by vibrations.", "lab_check": {"result": "This kind missed most of the marks that were set before it was compared with measurements. Only its levels passed. The figures are HSE06's, mostly for Si, Ge and GaN, and no gate oxide or silicon nitride was checked.", "levels": "Passed in HSE06 and DD-r²SCAN, and missed in the other two. 55 of 57 were found, and missed by 0.13 eV on average (10% of the gap), and by up to 0.67. DD-r²SCAN's missed by 0.13, HISS's by 0.18 and r²SCAN's by 0.28. Differences within a host missed by 0.14 eV, which is 90% of their mean size, though those over 0.2 eV had the right sign in 93% of pairs. The only three in oxides (Ga₂O₃ and ZnO) were all about 0.4 eV too shallow (34 to 71% of their depth). HSE06's gaps of GaN and AlN are 8% too narrow, and the other hybrids' 5 to 16% too wide. Oxides' gaps may be further off.", "relaxation_energies": "Missed. 20 were too large by 0.17 eV on average (53% of the measured mean), as an offset and not a factor, and the other hybrids' were larger still. In GaN about 0.07 eV of that comes from how the measured ones are defined. Changes within a host were good to 28%, and those over 0.1 eV had the right sign in 96% of pairs. Ten phonon energies were 37% too low, largely as they leave out the ions beyond the cell.", "light": "Missed. All 16 energies were too low, by 0.45 eV on average (17%; DD-r²SCAN's missed by 12% and HISS's by 11%) and by up to 1.3 in ZnO, though changes over 0.2 eV within a host all had the right sign. Ten widths in GaN were within 11% on average, but their order was unreliable.", "cross_sections": "Missed badly. 30 of 44 got a value. The 16 that release under three times their relaxation energy were off by a median factor of 10, and by up to 10⁵. The other 14 were off by a median factor of about 6,000, and by up to 10¹⁰ or more, nearly all too low, as were all 7 at attractive centres.", "barriers": "Missed. The cross-sections' own had a value for only 11, which missed by 0.02 eV on average, or as much as their size. Of the 16 classical barriers on the curves, 8 were under 0.1 eV, and the rest were 0.12 to 2.3 eV. So a high barrier or a small cross-section here doesn't show that the real capture is slow."}, "known_error": "A random sample, of 69 levels of 25 defects, was repeated in HSE06 in a cell about twice as large, at one k-point. In gaps over 2 eV the levels moved by 0.3% of the gap on average, the relaxation energies by 1.5% of their mean and the barriers by 5% of theirs. In narrower gaps those were 1.3%, 7% and 27%, the last mostly in a few cases. Cross-sections typically moved under twofold, but at worst by over 10⁵ (in Ge). By the later, fuller set of those repeats, about one in nine distances between the minima, and one in seven Huang–Rhys factors, moved by 10% or more. Searching 26 crossings in all coordinates changed their barriers by about 20% of their mean, and lowered 5 by over 0.1 eV. In a small cell, VASP's HSE06 repeated 172 sums of the two relaxation energies to 0.3% of their mean in the wider gaps, and to 0.5% in the narrower. In one more it ended in another electronic state, and was 55% higher. A barrier that rests on an extended curve is rough. Searching 61 defects again, with three times the random moves, found a lower state at 7 of their 183 stable charges (4%).", "definitions": "Q is the mass-weighted distance along the straight line from the higher charge's minimum (x = 0) to the lower's (x = 1). A charge's relaxation energy is its energy at the other's structure above its own minimum. Its phonon energy is from the cell's curvature along Q about that minimum, and its Huang–Rhys factor counts the phonons in its relaxation. A barrier on the curves is the least classical energy at which the two states meet, with the carrier at its band's edge. Tunnelling or a crossing off the line can make a real activation energy far lower, and a repulsive centre's field adds to it. Marcus's is (released − λ)²/4λ, for the mean relaxation energy λ, where the two are within twofold. A capture is inverted if it releases more than the final charge's relaxation energy. Light's energies are vertical ones, between the level and that band's edge. They're given where they lie in the gap and both charges keep the carrier on the defect, and don't show that it glows. A width is at half height, for a Gaussian. It takes one vibration along the line for all those in the cell, and so is narrower than they would give wherever soft and stiff ones both take part. A cross-section is for direct capture by many phonons alone, into one final structure, and is the coefficient over √(3kT/m), with the density-of-states mass. It leaves out capture through excited or hydrogen-like states, other vibrations, Auger capture and light, so a real one can be far larger. The carrier is taken to be in its band, though many oxides trap holes by themselves. A host's atom between the sites, with an empty site beside it, has sometimes just swung aside by about 1 Å, with its bonds whole. A small v is a vacancy.", "notes_with_values_in_HSE06_unless_they_name_another_method": ["In this host HSE06 traps a hole with no defect, about 0.12 eV from its band's edge. So a defect binds one only by as much as its level is deeper than that.", "Some of these results are doubtful; see the notes after them."], "band_gap_eV": {"HSE06": 2.6, "DD-r²SCAN": 3.52, "HISS": 3.55, "r²SCAN": 1.67}, "level_above_valence_band_eV": {"HSE06": 0.38, "DD-r²SCAN": 0.96, "HISS": 0.96, "r²SCAN": -0.25}, "distance_between_the_minima_u½Å": {"HSE06": 4.94, "DD-r²SCAN": 5.07, "HISS": 4.74, "r²SCAN": 4.69}, "longest_move_of_an_atom_Å": {"HSE06": 0.52, "DD-r²SCAN": 0.53, "HISS": 0.49, "r²SCAN": 0.52}, "part_of_each_relaxation_energy_from_ions_beyond_the_cell_eV": 0.22, "states": [{"charge": 2, "net_spin_μB": 3, "structure_in_HSE06": "One Ga lies 0.50 Å from a 6-fold site of In, with 1 F at 1.84 Å and 3 O at 1.86 Å. One F lies between the sites, with 1 Ga at 1.84 Å, 8 O at 2.31 to 2.95 Å and 3 In at 2.92 Å. Those two atoms are 1.84 Å apart. Only an atom's twelve nearest neighbours are counted, and others may be as near as the last.", "relaxation_is_a_rough_one_from_an_extended_curve_in": "HSE06, DD-r²SCAN, HISS and r²SCAN", "relaxation_energy_eV": {"HSE06": 1.25, "DD-r²SCAN": 1.4, "HISS": 1.55, "r²SCAN": 0.53}, "phonon_energy_meV": {"HSE06": 22, "DD-r²SCAN": 23, "HISS": 24, "r²SCAN": 18}, "Huang_Rhys_factor": {"HSE06": 50.0, "DD-r²SCAN": 55.0, "HISS": 58.0, "r²SCAN": 20.0}}, {"charge": 1, "net_spin_μB": 2, "structure_in_HSE06": "One Ga lies 0.31 Å from a 6-fold site of In, with 1 F at 1.87 Å and 4 O at 1.88 to 2.16 Å. One F lies between the sites, with 1 Ga at 1.87 Å, 5 O at 2.23 to 2.70 Å and 2 In at 2.55 to 2.83 Å. Those two atoms are 1.87 Å apart.", "relaxation_energy_eV": {"HSE06": 1.13, "DD-r²SCAN": 1.39, "HISS": 1.47, "r²SCAN": 0.65}, "phonon_energy_meV": {"HSE06": 24, "DD-r²SCAN": 24, "HISS": 23, "r²SCAN": 23}, "Huang_Rhys_factor": {"HSE06": 41.0, "DD-r²SCAN": 52.0, "HISS": 56.0, "r²SCAN": 22.0}}], "electron_capture": {"reaction": "Ga_In–F_i(+2) + e⁻ → Ga_In–F_i(+1)", "centre": "attractive", "energy_released_eV": {"HSE06": 2.22, "DD-r²SCAN": 2.56, "HISS": 2.59, "r²SCAN": 1.92}, "barrier_rests_on_an_extended_curve_in": "HSE06, DD-r²SCAN and HISS", "barrier_on_the_curves_eV": {"HSE06": "0.2 to 0.3, by where the extension begins"}, "Marcus's_barrier_eV": {"HSE06": 0.22, "DD-r²SCAN": 0.24, "HISS": 0.19, "r²SCAN": 0.76}, "emitted_light_eV": {"HSE06": 1.09, "DD-r²SCAN": 1.17, "HISS": 1.11, "r²SCAN": 1.27}, "its_width_at_0_K_eV": {"DD-r²SCAN": 0.4, "HISS": 0.46, "r²SCAN": 0.3}, "no_cross_section": "No usable electron–phonon coupling was obtained."}, "hole_capture": {"reaction": "Ga_In–F_i(+1) + h⁺ → Ga_In–F_i(+2)", "centre": "repulsive", "energy_released_eV": {"HSE06": 0.38, "DD-r²SCAN": 0.96, "HISS": 0.96, "r²SCAN": -0.25}, "barrier_rests_on_an_extended_curve_in": "HSE06 and DD-r²SCAN", "barrier_on_the_curves_eV": {"DD-r²SCAN": 0.05, "HISS": 0.06}, "Marcus's_barrier_eV": {"HSE06": 0.14, "DD-r²SCAN": 0.03, "HISS": 0.05, "r²SCAN": 0.3}, "absorbed_light_that_frees_the_carrier_eV": {"HSE06": 1.51, "DD-r²SCAN": 2.35, "HISS": 2.43, "r²SCAN": 0.4}, "no_cross_section": "No usable electron–phonon coupling was obtained."}, "agreement_between_methods": {"the_level_lies": {"in the gap's lower half": "HSE06, DD-r²SCAN and HISS", "outside the gap": "r²SCAN"}, "the_lower_barrier_on_the_curves_is": {"the hole's": "DD-r²SCAN, HISS and r²SCAN"}, "the_electron's_capture_is": {"inverted": "HSE06, DD-r²SCAN, HISS and r²SCAN"}, "the_hole's_capture_is": {"not inverted": "HSE06, DD-r²SCAN, HISS and r²SCAN"}, "range_of_λ_among_the_hybrids_as_percent_of_its_mean": 23}, "atoms_in_HSE06": {"orbital_that_takes_the_carrier": "By Löwdin's projections at x = 0.4 and one k-point, which can make like atoms differ, it has 66% on O4 (mostly p) and 11% on O8 (mostly p), and 4% on the half of the atoms that is furthest from the defect.", "bonds_and_near_distances_that_change_most_Å_from_+2_to_+1": ["O4–Ga1 2.804 → 2.156", "F1–O4 2.31 → 2.53", "O1–Ga1 1.858 → 1.998", "In2–O4 2.270 → 2.172", "In1–O10 2.170 → 2.257", "In4–O7 2.237 → 2.177", "In3–O9 2.119 → 2.174"], "columns": "atom | place at x = 0, in Å from the defect's middle | move to x = 1, in Å | moments at x = 0 and 1, in μB | Bader charges likewise", "nearest_atoms": ["Ga1 | 0.53 0.53 0.53 | -0.21 -0.22 0.00 | 0.01 0.00 | 1.99 2.01", "F1 | -0.53 -0.53 -0.53 | 0.19 0.05 -0.48 | 0.18 0.15 | -0.71 -0.73", "O1 | 1.57 1.51 -0.66 | -0.07 -0.06 0.04 | 0.00 0.01 | -1.32 -1.31", "O2 | -0.66 1.57 1.51 | -0.01 0.04 -0.04 | 0.00 0.00 | -1.32 -1.32", "O3 | 1.51 -0.66 1.57 | 0.06 -0.01 -0.02 | 0.01 0.00 | -1.32 -1.32", "O4 | -1.45 -1.21 1.48 | 0.31 0.15 -0.17 | 0.80 0.00 | -0.78 -1.31", "O5 | -1.21 1.48 -1.45 | -0.06 0.00 -0.03 | 0.80 0.79 | -0.79 -0.79", "O6 | 1.48 -1.45 -1.21 | 0.13 -0.14 -0.05 | 0.80 0.80 | -0.78 -0.78", "In1 | -2.34 -2.71 0.18 | 0.09 0.13 0.05 | 0.01 0.00 | 2.00 1.98", "O7 | -1.11 -0.73 -3.42 | -0.04 0.00 -0.08 | 0.01 0.00 | -1.30 -1.30", "In2 | 0.27 -2.33 2.47 | -0.04 0.03 -0.01 | 0.01 0.00 | 1.98 1.97", "In3 | -2.02 0.33 2.89 | 0.05 -0.11 -0.09 | 0.01 0.00 | 1.98 1.97", "O8 | -0.73 -1.17 3.95 | 0.02 -0.01 0.07 | 0.07 0.00 | -1.28 -1.31", "O9 | -1.16 1.61 4.33 | -0.02 -0.03 -0.04 | 0.00 0.00 | -1.30 -1.31", "O10 | -3.51 -3.89 -1.21 | 0.03 0.05 0.04 | 0.00 0.00 | -1.31 -1.31", "In4 | -2.31 -1.95 -4.86 | -0.01 0.00 -0.02 | 0.00 0.00 | 1.98 1.97", "O11 | -1.10 -0.72 6.72 | 0.00 0.00 0.04 | 0.01 0.00 | -1.31 -1.31"]}, "curves_in_HSE06": {"columns": "x | Q in u½Å | the cell's energy in eV above its own minimum, of Ga_In–F_i(+2) | of Ga_In–F_i(+1). Brackets mark a point that the curve leaves out, as one charge's electrons are changing their state there or before it, and a dash one that wasn't obtained.", "points": ["-1.26 | -6.25 | 2.584 | (3.709)", "-0.93 | -4.62 | 1.400 | (2.502)", "-0.63 | -3.10 | 0.613 | (1.681)", "-0.33 | -1.63 | 0.163 | (1.183)", "0.00 | 0.00 | 0.000 | (0.904)", "0.20 | 0.99 | 0.053 | 0.697", "0.40 | 1.98 | 0.198 | 0.428", "0.60 | 2.97 | 0.407 | 0.207", "0.80 | 3.96 | (0.623) | 0.057", "1.00 | 4.94 | (0.730) | 0.000", "1.32 | 6.54 | (0.925) | 0.207", "1.53 | 7.56 | (1.364) | 0.662", "1.72 | 8.50 | – | 1.475", "1.89 | 9.32 | – | 2.691"]}, "host_crystal": {"primitive_cell_Å": ["5.0785 5.0785 5.0785", "5.0785 -5.0785 -5.0785", "-5.0785 5.0785 -5.0785"], "supercell_matrix": [[-1, 1, 0], [-1, -1, -2], [-1, -2, -1]], "nearest_image_Å": 14.4, "means_over_directions_in_r²SCAN": {"optical_permittivity": 4.31, "static_permittivity": 10.5, "mean_longitudinal_optical_phonon_meV": 70}, "masses_of_one_band_and_valley_in_HSE06": {"electron": {"density_of_states": 0.22, "harmonic_mean": 0.22}, "hole": {"density_of_states": 5.0, "harmonic_mean": 4.4}}}, "notes_on_the_results": {"notes_with_values_in_HSE06_unless_they_name_another_method": ["The search for starts, in HSE06 or r²SCAN, met a state well under its own lowest Ga_In–F_i(+2), at this charge or another, in which the host had rearranged further or another defect had formed. That state wasn't taken as a start.", "In the search for starts Ga_In–F_i(+2) had another spin within 0.1 eV, so its spin is undecided.", "This Ga_In–F_i(+1) lies 0.15 eV above the lowest that was found at that charge, and so is metastable. The level between the two charges' lowest states is at 0.24 eV from the valence band's edge.", "The search for starts, in HSE06 or r²SCAN, met a state well under its own lowest Ga_In–F_i(+1), at this charge or another, in which the host had rearranged further or another defect had formed. That state wasn't taken as a start.", "In HSE06 the carrier changes its orbital on the defect between the minima. The curves keep to one orbital, so barriers beyond that change are less sure.", "In r²SCAN the level lies outside the gap, so one of the two charges would give up its carrier to a band.", "In r²SCAN the carrier moves to other atoms on the way to the conduction band, and the curves follow it. Its first orbital might give a lower barrier.", "With no defect, this host traps two holes in HSE06 as an O–O bond, and this level is little deeper than that, if at all. "]}, "run_times": ["HSE06 relaxation and search for lower electronic states in our DFT code, 4 runs (161 atoms): 43 to 66 s each on one H100.", "HSE06 in our DFT code: both charges' relaxations, the points of both curves, and the searches for lower electronic states (161 atoms): 414 s on one H100.", "HSE06 relaxation of the perfect supercell, and band edges in the primitive cell, in our DFT code (160 atoms): 18 s on one H200.", "HSE06 electron–phonon couplings with the band edges in our DFT code (161 atoms): 191 s on one H100.", "DD-r²SCAN in our DFT code: both charges' relaxations, the points of both curves, and the searches for lower electronic states (161 atoms): 545 s on one H100.", "DD-r²SCAN relaxation of the perfect supercell, and band edges in the primitive cell, in our DFT code (160 atoms): 16 s on one H100.", "HISS in our DFT code: both charges' relaxations, the points of both curves, and the searches for lower electronic states (161 atoms): 414 s on one H100.", "HISS relaxation of the perfect supercell, and band edges in the primitive cell, in our DFT code (160 atoms): 38 s on one H200.", "r²SCAN in our DFT code: both charges' relaxations, the points of both curves, and the searches for lower electronic states (161 atoms): 1,731 s on 32 vCPUs (Intel Xeon 6975P-C).", "r²SCAN relaxation of the perfect supercell, and band edges in the primitive cell, in our DFT code (160 atoms): 84 s on 32 vCPUs (Intel Xeon)."]}